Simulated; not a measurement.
{"formula": "Sr2MgOsO6", "space_group": "I4/m", "property": "plasma frequency and Fermi velocity", "method": {"name": "r²SCAN", "program": "The DFT code and BoltzTraP2 26.3.1", "known_error": "In our tests on 28 metals, its plasma frequencies missed the measured ones by 13% in the median and were mostly too high, most of all in the magnets Fe and FeSn, at 1.7 and 2.6 times the measured."}, "notes": ["BoltzTraP2 interpolated the bands from 242 irreducible k-points. The sums over the Fermi surface are at 300 K, without spin–orbit coupling. The plasma frequency is Drude's, unscreened. All electrons are taken to have one mean free path λ, which isn't calculated. Correlations that make electrons heavier are left out.", "These are the figures of the magnetic order that is given, and can change much with that order.", "The remaining notes are on the crystal's structure and ground state.", "Without a U, r²SCAN can turn an insulating oxide or halide with moments into a metal.", "The magnetic orders were compared without spin–orbit coupling, which is strong on Os, and can change which is lowest.", "r²SCAN can give a metal moments that are too large, or that the real one lacks, and can choose the wrong order."], "caution": "The crystal's structure or ground state is in some doubt; see the notes after the results.", "values": {"plasma_frequency_eV": 1.92, "rms_fermi_velocity_1e5_m_per_s": 2.25, "resistivity_times_mean_free_path_1e-16_ohm_m2": 31.3, "lowest_plasma_frequency_eV": 1.91, "highest_plasma_frequency_eV": 1.95, "resistivity_times_mean_free_path_along_best_axis_1e-16_ohm_m2": 31.1, "resistivity_times_mean_free_path_along_worst_axis_1e-16_ohm_m2": 31.8, "spin_polarisation_of_current_percent": 100}, "structure": {"cell": {"a": 5.548, "c": 7.934}, "sites": [["Sr", "4d", 0, 0.5, 0.25], ["Mg", "2a", 0, 0, 0], ["Os", "2b", 0, 0, 0.5], ["O", "4e", 0, 0, 0.258], ["O", "8h", 0.2286, 0.2873, 0]], "relaxed_in": "r²SCAN", "starting_structure": "a calculated one from the Materials Project"}, "ground_state": {"method": "r²SCAN", "program": "dft", "energy_above_hull_meV_per_atom": 0, "magnetic_order": "ferromagnetic"}, "notes_on_the_results": {"notes": ["The plasma frequency is 1.91 eV in the ab plane and 1.95 along c, with a root mean square of 1.92.", "The resistivity times λ is 31.1 × 10⁻¹⁶ Ω m² in the ab plane and 31.8 along c, with a harmonic mean of 31.3.", "The mean plasma frequency is 1.92 eV for the majority spin and 0.00 eV for the minority spin, which add in squares. In these sums the two spins have 0.34 and 0.00 states per eV and atom. With one relaxation time, the current's spin polarisation is 100%, in favour of the majority spin.", "The remaining notes are on the crystal's structure and ground state.", "The Os ions lie on a symmetry axis and, by a rough count from the net moment, may have their d level partly filled. Uniform strains that split it led to no clearly lower state, but no run started from a Jahn–Teller distortion that alternates from ion to ion. So r²SCAN could have missed a gap that needs such a distortion, or an order of the orbitals or charges."]}, "run_times": {"this_property": ["r²SCAN single point with band energies, 3 runs (10 atoms, 1,024 k-points, spin-polarised): from 18 s (bands at 87 k-points) to 22 s (bands at 242 k-points) on 16 vCPUs (AMD EPYC), summing to 61 s.", "BoltzTraP2, band interpolation and Boltzmann transport, 2 runs (10 atoms, 4 bands): 3 s (87 irreducible k-points) and 3 s (242 irreducible k-points) on 4 vCPUs (Intel Xeon).", "Together these used 17 vCPU-minutes."]}}